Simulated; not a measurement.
{"formula": "Y3In2Al", "space_group": "Cmmm", "property": "plasma frequency and Fermi velocity", "method": {"name": "r²SCAN", "program": "The DFT code and BoltzTraP2 26.3.1", "known_error": "In our tests on 28 metals, its plasma frequencies missed the measured ones by 13% in the median and were mostly too high, most of all in the magnets Fe and FeSn, at 1.7 and 2.6 times the measured."}, "notes": ["BoltzTraP2 interpolated the bands from 1519 irreducible k-points. The sums over the Fermi surface are at 300 K, without spin–orbit coupling. The plasma frequency is Drude's, unscreened. All electrons are taken to have one mean free path λ, which isn't calculated. Correlations that make electrons heavier are left out."], "values": {"plasma_frequency_eV": 3.62, "rms_fermi_velocity_1e5_m_per_s": 5.54, "resistivity_times_mean_free_path_1e-16_ohm_m2": 23.1, "lowest_plasma_frequency_eV": 3.4, "highest_plasma_frequency_eV": 3.73, "resistivity_times_mean_free_path_along_best_axis_1e-16_ohm_m2": 21.1, "resistivity_times_mean_free_path_along_worst_axis_1e-16_ohm_m2": 26.5}, "structure": {"cell": {"a": 5.269, "b": 15.778, "c": 3.677}, "sites": [["Y", "2a", 0, 0, 0], ["Y", "4i", 0, 0.3387, 0], ["In", "4j", 0, 0.1694, 0.5], ["Al", "2c", 0.5, 0, 0.5]], "relaxed_in": "r²SCAN", "starting_structure": "a calculated one from the Alexandria database"}, "ground_state": {"method": "r²SCAN", "program": "dft", "energy_above_hull_meV_per_atom": 61, "magnetic_order": "none"}, "notes_on_the_results": {"notes": ["The plasma frequency is 3.73 eV along a, 3.71 along c and 3.40 along b, with a root mean square of 3.62. On their own k-mesh, these sums have 0.42 states per eV and atom at the Fermi level.", "The resistivity times λ is 21.1 × 10⁻¹⁶ Ω m² along a, 22.5 along c and 26.5 along b, with a harmonic mean of 23.1."]}, "run_times": {"this_property": ["r²SCAN single point with band energies (6 atoms, 288 k-points, bands at 100 k-points): 18 s on 4 vCPUs (Intel Xeon).", "r²SCAN single point with band energies, 6 runs (6 atoms, 288 k-points): from 4 s (bands at 320 k-points) to 14 s (bands at 1,519 k-points) on 16 vCPUs, summing to 58 s.", "BoltzTraP2, band interpolation and Boltzmann transport, 4 runs (6 atoms, 5 bands): from 3 s (100 irreducible k-points) to 14 s (1,519 irreducible k-points) on 4 vCPUs (AMD EPYC), summing to 27 s.", "Together these used 18 vCPU-minutes."]}}